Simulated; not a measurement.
{"formula": "ZnCoO3", "space_group": "C2/c", "property": "magnetic ground state among collinear orders", "method": {"name": "r²SCAN+U (U = 2.3 eV on Co)", "program": "dft", "known_error": "On oxides and halides with a U in our tests, it told rightly whether a magnet has a net moment or is an antiferromagnet in 158 of 184, missed measured ordered moments by 0.3 μB on average, and gave an order to 10 of 11 that really have none. Its competing phases and elements may have used one too. Put on one zero, their energies agreed within 0.13 meV per atom in nine of ten, but about one magnetic run in fifty ended in another state."}, "notes": ["The moments are spins alone, and a site's is that within a sphere whose radius is about 0.4 of its atom's shortest bond.", "A label such as Co1 counts that element's sites, in the structure's order.", "In our tests on oxides, the gap in r²SCAN with a U missed measured ones by 0.5 eV on average, and was about as often too wide as too narrow."], "caution": "Some of these results are doubtful; see the notes after them.", "structure": {"cell": {"a": 9.436, "b": 8.481, "c": 5.037, "beta": 97.37}, "sites": [["Zn", "8f", 0.1846, 0.0947, 0.3048], ["Co", "4e", 0, 0.411, 0.25], ["Co", "4e", 0, 0.7542, 0.25], ["O", "8f", 0.1018, 0.418, 0.6086], ["O", "8f", 0.1023, 0.2671, 0.0946], ["O", "8f", 0.1272, 0.1075, 0.6535]], "relaxed_in": "r²SCAN+U (U = 2.3 eV on Co)", "starting_structure": "a calculated one from the Materials Project"}, "values": {"magnetic_order": "antiferromagnetic", "kind_of_order_is_decided_in_this_method": true, "net_moment_μB_per_formula_unit": 0.0, "site_moments_μB": {"Co1": [0.85, -0.85], "Co2": [0.8, -0.8], "O1": [0.05, -0.05], "O2": [0.03, -0.03], "O3": [0.07, -0.07]}, "list_of_orders": [{"order": "the ground state's order (spins opposed in none of the Co1–Co2 pairs at 2.88 Å, all at 2.90 Å and all at 4.90 Å)", "energy_meV_per_magnetic_atom": -9.2}, {"order": "spins opposed in half of the Co1–Co2 pairs at 2.88 Å, all at 2.90 Å and all at 4.90 Å", "energy_meV_per_magnetic_atom": -8.8}, {"order": "spins opposed in half of the Co1–Co2 pairs at 2.88 Å, all at 2.90 Å and none at 4.90 Å", "energy_meV_per_magnetic_atom": -8.8}, {"order": "spins opposed in none of the Co1–Co2 pairs at 2.88 Å, all at 2.90 Å and none at 4.90 Å", "energy_meV_per_magnetic_atom": -8.7}, {"order": "spins opposed in all of the Co1–Co2 pairs at 2.88 Å, all at 2.90 Å and none at 4.90 Å", "energy_meV_per_magnetic_atom": -8.2}, {"order": "parallel spins", "energy_meV_per_magnetic_atom": 0}]}, "ground_state": {"method": "r²SCAN+U", "program": "dft", "energy_above_hull_meV_per_atom": 164}, "notes_on_the_results": {"notes": ["By their coarse meshes of k-points, the list's energies can be several meV off.", "Another structure of this formula, one from the Materials Project in space group P-1, lies 22 meV per atom below the crystal.", "Spins are parallel out to 2.88 Å, and opposed in all of the Co1–Co2 pairs at 2.91 Å and in all of the Co1–Co1 pairs at 2.94 Å. The spins form (110) layers 1.0 to 3.1 Å apart, two up and two down.", "This is the lowest state found from 28 collinear starts. The list's distances and energies, per Co, are from rougher runs with fewer k-points, on the structure relaxed from parallel spins. With the two compared states relaxed and with the full k-points, this state lies 9.4 meV per Co below parallel spins. The list leaves out further states, from −8.2 up.", "The electrons with a U may settle in several states, and this is the lowest that a search found in this cell. A run that starts from free atoms' orbitals, with high parallel spins, ends instead in another insulating state with moments of 2.3 μB. That lies 82 meV per atom above the lowest state that a search of the orbitals finds, with both on a starting guess that a learned potential had relaxed and DFT hadn't."]}}